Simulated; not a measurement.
{"formula": "PrCuCd", "space_group": "P-62m", "property": "surface energy and work function", "of": {"face": "(1 1 -2 1)", "terminations": ["half a plane of CuCd, with 2 Cu at 1.37 Å beneath it as cut", "half a plane of CuCd, with Pr at 0.50 Å beneath it as cut"]}, "method": {"name": "r²SCAN on a slab", "program": "our DFT code", "known_error": "In our r²SCAN tests, work functions were 0.2 eV too low on average and up to 0.7 (37 faces of 16 crystals), and five elements' mean surface energies within 21% of measurement; compounds' are untested."}, "notes": ["The surface stress is rough: in our test on one face of a metal, it went from 0.8 to 1.9 N/m with the mesh and the thickness.", "The cut leaves half of one plane on each side, and a face that ends in a whole plane can have very different values.", "The cut breaks 13.7 Pr–Cd (3.31 to 3.41 Å), 10.2 Pr–Cu (3.06 to 3.15 Å), 8.2 Cu–Cd (2.74 to 2.94 Å) and 1.4 Cd–Cd (3.19 Å) bonds per nm², for the two new faces together.", "The slab's two sides differ, so its energy and stress are their means, and any pair of numbers is in the order of the terminations.", "The slab is bare and stoichiometric. A learned potential (PET-OMat) chose its cut and starting positions, from which r²SCAN relaxed it, with its middle held. A reconstruction may have been missed, and no other thickness was tried.", "The remaining notes are on the crystal's structure and ground state.", "Pr is calculated as trivalent, with its 4f electrons held in the core, so their moment and levels are left out. Its PAW file is pslibrary's, regenerated with an added f projector that was set by agreement with VASP."], "structure": {"cell": {"a": 7.597, "c": 4.066}, "sites": [["Pr", "3f", 0.4144, 0, 0], ["Cu", "1a", 0, 0, 0], ["Cu", "2d", "1/3", "2/3", 0.5], ["Cd", "3g", 0.7576, 0, 0.5]], "relaxed_in": "r²SCAN", "starting_structure": "a calculated one from the Materials Project", "slab": {"atoms": 72, "thickness_A": 11.1, "surface_cell": {"a": 8.62, "b": 17.23, "gamma": 80.4}}}, "values": {"mean_surface_energy_J_per_m2": 1.04, "work_function_eV": [3.48, 3.46], "mean_tensile_surface_stress_averaged_over_directions_N_per_m": 0.6, "outer_atoms_move_out_from_slab_middle_A": [{"Cu": -0.28, "Cd": -0.13}, {"Cu": -0.22, "Cd": -0.2}]}, "ground_state": {"method": "r²SCAN", "program": "our DFT code", "energy_above_hull_meV_per_atom": 17, "magnetic_order_without_4f_moments": "none"}, "notes_on_the_results": {"notes": ["Another cut of this face gives 0.98 J/m², as the mean of its two sides."]}, "run_times": {"this_property": ["The learned potential PET-OMat, first guess at the structure, which DFT may not use (9 atoms): 6 s on 4 vCPUs (AMD EPYC).", "The learned potential PET-OMat, screening and relaxations of candidate slabs, 3 runs (at most 112 atoms): from 29 s (1 face) to 3.9 min (10 faces) on 16 vCPUs (AMD EPYC), summing to 5.0 min.", "Our DFT code, r²SCAN relaxation in a fixed cell, 6 runs (cell with vacuum): from 24 s (27 atoms, 25 k-points, 4 steps) to 9.8 min (72 atoms, 15 k-points, 5 steps) on 16 vCPUs, summing to 15 min.", "Our DFT code, r²SCAN single point, 8 runs: from 61 s (18 atoms, 112 k-points, cell with vacuum) to 9.8 min (72 atoms, 28 k-points, cell with vacuum) on 16 vCPUs (Intel Xeon), summing to 26 min.", "Our DFT code, r²SCAN single point, 3 runs (9 atoms): from 94 s (1,024 k-points) to 5.8 min (1,176 k-points) on 4 vCPUs (Intel Xeon), summing to 13 min.", "Together these used 13 vCPU-hours.", "These runs were for 6 cuts of its faces together."]}}